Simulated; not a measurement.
{"formula": "HgBeTe2", "space_group": "Cm", "property": "quasiparticle band gap", "method": {"name": "G₀W₀ from r²SCAN, without phonons or spin–orbit coupling, but for the values that name the coupling", "program": "dft", "known_error": "In our tests on 16 semiconductors with heavy atoms, none an oxide, G₀W₀ from r²SCAN missed the measured band gap by 0.2 eV on average without spin–orbit coupling, and by 0.13 with it."}, "notes": ["For the gap with spin–orbit coupling, each band edge is moved as the coupling moves it in r²SCAN.", "The DFT code gives the quasiparticle levels, and our own scripts extrapolate them in plane waves and k-points and interpolate them onto a denser mesh of k-points."], "values": {"band_gap_eV": 1.72, "gap_type": "direct", "valence_top_at": "Γ", "conduction_bottom_at": "Γ", "least_direct_gap_eV": 1.72, "numerical_error_eV": 0.06, "quasiparticle_weight_at_valence_top": 0.78, "quasiparticle_weight_at_conduction_bottom": 0.79, "gap_between_the_same_states_in_r²SCAN_eV": 1.17, "gap_between_the_same_states_with_bare_exchange_eV": 6.2, "band_gap_with_spin_orbit_eV": 1.53, "least_direct_gap_with_spin_orbit_eV": 1.53}, "structure": {"cell": {"a": 14.12, "b": 4.239, "c": 7.535, "beta": 98.85}, "sites": [["Hg", "2a", 0, 0, 0], ["Hg", "2a", 0.2409, 0, 0.722], ["Be", "2a", 0.4896, 0, 0.47], ["Be", "2a", 0.7483, 0, 0.2392], ["Te", "2a", 0.2015, 0, 0.0754], ["Te", "2a", 0.4415, 0, 0.7651], ["Te", "2a", 0.6643, 0, 0.5006], ["Te", "2a", 0.9237, 0, 0.3214]], "relaxed_in": "r²SCAN+rVV10", "starting_structure": "a calculated one from the Alexandria database"}, "ground_state": {"method": "r²SCAN+rVV10", "program": "dft", "energy_above_hull_meV_per_atom": 35, "band_gap_eV": 1.14, "band_gap_with_spin_orbit_eV": 0.96, "magnetic_order": "none"}, "notes_on_the_results": {"notes": ["G₀W₀ starts from r²SCAN without rVV10, whose gap on this structure is 1.17 eV.", "On 72 k-points, with the screening and the empty bands cut off at 100 eV, G₀W₀'s gap is an unconverged 1.68 eV. Extrapolating the mesh, from 30 and 72 points, changes that by +0.01 eV. Extrapolating the basis, by runs with harder PAW files and cutoffs of up to 260 eV on a coarser mesh, and by a remainder that is fitted to higher cutoffs in small cells, changes it by +0.03 eV. The numerical error is about ±0.06 eV, mostly from the basis."]}, "run_times": {"this_property": ["G₀W₀@r²SCAN quasiparticle energies with their ground state, 2 runs (8 atoms): 62 s (30 k-points, 560 bands, 100 eV screening cutoff) and 1.8 min (4 k-points, 2,177 bands, 260 eV screening cutoff) on 16 vCPUs (Intel Xeon).", "G₀W₀@r²SCAN quasiparticle energies with their ground state (8 atoms, 72 k-points, 560 bands, 100 eV screening cutoff): 49 s on 60 vCPUs (Intel Xeon).", "G₀W₀@r²SCAN quasiparticle energies with their ground state, 3 runs (8 atoms, 4 k-points): from 16 s (560 bands, 100 eV screening cutoff) to 73 s (1,128 bands, 165 eV screening cutoff) on 4 vCPUs (Intel Xeon), summing to 2.3 min.", "r²SCAN+rVV10 single point with band energies, 2 runs (8 atoms, 48 k-points): 16 s (bands at 26 k-points) and 19 s (bands at 1 k-point) on 4 vCPUs (Intel Xeon).", "r²SCAN single point, 2 runs (8 atoms): 12 s (48 k-points) and 28 s (200 k-points) on 4 vCPUs (Intel Xeon).", "r²SCAN single point with band energies, 3 runs (8 atoms, 48 k-points): from 10 s (bands at 1 k-point) to 39 s (bands at 17 k-points) on 4 vCPUs (Intel Xeon), summing to 80 s.", "r²SCAN+SOC single point with band energies (8 atoms, 48 k-points, with a search for the band edges over many further k-points): 18 s on 16 vCPUs (Intel Xeon).", "Together these used 2.0 vCPU-hours."]}}